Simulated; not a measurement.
{"formula": "Ho(C2O4)F·4H2O", "space_group": "C2/c", "property": "Bader charges", "method": {"name": "r²SCAN+rVV10, with Bader's analysis of the density", "program": "our DFT code", "known_error": "In our tests on ten compounds of lanthanides with 4f in the core, our DFT code's charge on the lanthanide was 0.03 to 0.08 e higher than VASP's, and no other element's differed by more."}, "notes": ["Sites are numbered by element in the order of the structure's list, and are given only where an element's atoms differ by 0.05 e or more.", "A Bader charge is not an oxidation state: in a salt it's usually smaller, and in an alloy it also counts how the atoms share the space.", "Our own script averages the atoms' charges, and gives any maximum of the density on a bond between two like atoms of a non-metal or metalloid to those atoms.", "The remaining notes are on the crystal's structure and ground state.", "Ho is calculated as trivalent, with its 4f electrons held in the core, so their moment and levels are left out. Its PAW file is pslibrary's, regenerated with an added f projector that was set by agreement with VASP.", "The gap in r²SCAN+rVV10 is usually too narrow, but the 4f levels that are left out, above all Pr's and Tb's, can really lie inside a wide gap, and make the real one narrower still."], "caution": "The crystal's structure or ground state is in some doubt; see the notes after the results.", "structure": {"cell": {"a": 12.103, "b": 11.33, "c": 8.167, "beta": 132.26}, "sites": [["Ho", "4e", 0, 0.0629, 0.25], ["H", "8f", 0.0214, 0.3169, 0.9905], ["H", "8f", 0.1142, 0.245, 0.9626], ["H", "8f", 0.2183, 0.0905, 0.1191], ["H", "8f", 0.2322, 0.3982, 0.0186], ["C", "8f", 0.2148, 0.2783, 0.5416], ["O", "8f", 0.1079, 0.3228, 1.0054], ["O", "8f", 0.1012, 0.2291, 0.4862], ["O", "8f", 0.1827, 0.0856, 0.9705], ["O", "8f", 0.2229, 0.1304, 0.3431], ["F", "4a", 0, 0, 0]], "relaxed_in": "r²SCAN+rVV10", "starting_structure": "a calculated one from the Materials Project"}, "values": {"mean_charges_e": {"Ho": 2.34, "H": 0.63, "C": 1.76, "O": -1.26, "F": -0.79}, "charges_of_unlike_sites_e": {"H1": 0.62, "H2": 0.6, "H3": 0.64, "H4": 0.66, "O1": -1.23, "O2": -1.28, "O3": -1.28, "O4": -1.28}, "mean_basin_volumes_Å3": {"Ho": 12.5, "H": 2.0, "C": 5.0, "O": 17.0, "F": 14.2}}, "ground_state": {"method": "r²SCAN+rVV10", "program": "our DFT code", "energy_above_hull_meV_per_atom": 43, "magnetic_order_without_4f_moments": "none"}, "notes_on_the_results": {"notes": ["The basins leave out 9% of the cell, where the density is under 0.001 electrons per bohr³.", "The remaining notes are on the crystal's structure and ground state.", "The crystal's relaxation moved far from the starting structure."]}, "run_times": {"this_property": ["Our DFT code, r²SCAN+rVV10 single point with Bader charges (40 atoms, 96 k-points): 28 s on 16 vCPUs (AMD EPYC)."]}}